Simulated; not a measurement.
{"formula": "LaCuSi", "space_group": "P-6m2", "property": "plasma frequency and Fermi velocity", "method": {"name": "r²SCAN", "program": "The DFT code and BoltzTraP2 26.3.1", "known_error": "In our tests on 28 metals, its plasma frequencies missed the measured ones by 13% in the median and were mostly too high, most of all in the magnets Fe and FeSn, at 1.7 and 2.6 times the measured."}, "notes": ["BoltzTraP2 interpolated the bands from 270 irreducible k-points. The sums over the Fermi surface are at 300 K, without spin–orbit coupling. The plasma frequency is Drude's, unscreened. All electrons are taken to have one mean free path λ, which isn't calculated. Correlations that make electrons heavier are left out."], "structure": {"cell": {"a": 4.173, "c": 4.263}, "sites": [["La", "1a", 0, 0, 0], ["Cu", "1d", "1/3", "2/3", 0.5], ["Si", "1f", "2/3", "1/3", 0.5]], "relaxed_in": "r²SCAN", "starting_structure": "a calculated one from the Materials Project"}, "values": {"plasma_frequency_eV": 2.63, "rms_fermi_velocity_1e5_m_per_s": 3.31, "resistivity_times_mean_free_path_1e-16_ohm_m2": 28.4, "lowest_plasma_frequency_eV": 1.75, "highest_plasma_frequency_eV": 2.97, "resistivity_times_mean_free_path_along_best_axis_1e-16_ohm_m2": 24.7, "resistivity_times_mean_free_path_along_worst_axis_1e-16_ohm_m2": 40.7}, "ground_state": {"method": "r²SCAN", "program": "dft", "energy_above_hull_meV_per_atom": 12, "magnetic_order": "none"}, "notes_on_the_results": {"notes": ["The plasma frequency is 2.97 eV in the ab plane and 1.75 along c, with a root mean square of 2.63. On their own k-mesh, these sums have 0.52 states per eV and atom at the Fermi level.", "The resistivity times λ is 24.7 × 10⁻¹⁶ Ω m² in the ab plane and 40.7 along c, with a harmonic mean of 28.4.", "The remaining notes are on the crystal's structure and ground state.", "The crystal lies 12 meV per atom above another structure of this formula, a measured one (COD 1542213) in space group P6_3/mmc."]}, "run_times": {"this_property": ["r²SCAN single point with band energies, 3 runs (3 atoms, 900 k-points): from 8 s (bands at 96 k-points) to 11 s (bands at 320 k-points) on 4 vCPUs (AMD EPYC), summing to 28 s.", "BoltzTraP2, band interpolation and Boltzmann transport, 2 runs (3 atoms, 4 bands): 6 s (96 irreducible k-points) and 6 s (270 irreducible k-points) on 4 vCPUs (AMD EPYC).", "Together these used 2.7 vCPU-minutes."]}}